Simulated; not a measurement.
{"formula": "Tl5Te2Br", "space_group": "I4/mcm", "property": "spin–orbit splittings at the band edges", "method": {"name": "r²SCAN with spin–orbit coupling", "program": "dft", "known_error": "In our tests on 11 semiconductors with no atom heavier than tellurium, r²SCAN's split-off energies were typically 5% under the measured ones (in Carrier and Wei, arXiv:cond-mat/0403409), while its gaps are usually too narrow, and its spin splittings have had only one test against measurement (Sakano et al., arXiv:1205.3005)."}, "notes": ["The bands, and so the gap, were made self-consistent with spin–orbit coupling, with no atom moved.", "The crystal has an inversion, which with time reversal keeps every level twofold, so no band's spins are split.", "The ground state's gap with the coupling is from another run, whose band edges were sought in another way.", "The remaining notes are on the crystal's structure and ground state.", "The ground state's two gaps alone don't show whether spin–orbit coupling has inverted the bands.", "With spin–orbit coupling a gap in r²SCAN+rVV10 is usually too narrow, unless the bands are inverted, so it needn't be nearer the real one than the gap without."], "caution": "Some of these results are doubtful; see the notes after them.", "values": {"r²SCAN_gap_without_the_coupling_eV": 0.27, "r²SCAN_gap_with_the_coupling_eV": 0.1, "valence_top_at": "Γ", "conduction_bottom_at": "Γ", "valence_spin_splitting_meV": 0, "valence_spin_splitting_coefficient_α_eV_Å": 0, "conduction_spin_splitting_meV": 0, "conduction_spin_splitting_coefficient_α_eV_Å": 0}, "structure": {"cell": {"a": 9.011, "c": 12.923}, "sites": [["Tl", "4c", 0, 0, 0], ["Tl", "16l", 0.1474, 0.6474, 0.1542], ["Te", "8h", 0.3437, 0.8437, 0], ["Br", "4a", 0, 0, 0.25]], "relaxed_in": "r²SCAN+rVV10", "starting_structure": "a calculated one from the Materials Project"}, "ground_state": {"method": "r²SCAN+rVV10", "program": "dft", "energy_above_hull_meV_per_atom": 0, "magnetic_order": "none"}, "notes_on_the_results": {"notes": ["In so narrow a gap the coupling may have inverted the bands, which this calculation doesn't check.", "Without the coupling, neither edge is a threefold level that lies clear of the other bands, so no split-off energy is given.", "The remaining notes are on the crystal's structure and ground state.", "In r²SCAN+rVV10, a gap as narrow as this crystal's is often half the real one, or less."]}, "run_times": {"this_property": ["r²SCAN single point, 2 runs (16 atoms): 13 s (16 k-points) and 17 s (75 k-points) on 4 vCPUs (AMD EPYC).", "r²SCAN single point with band energies (16 atoms, 75 k-points, bands at 34 k-points): 11 s on 16 vCPUs (AMD EPYC).", "r²SCAN single point with band energies (16 atoms, 75 k-points, bands at 3 k-points): 17 s on 4 vCPUs (AMD EPYC).", "r²SCAN+SOC single point with band energies (16 atoms, 3×3×3 k-mesh, with a search for the band edges over many further k-points): 16 s on 16 vCPUs (AMD EPYC).", "Together these used 10 vCPU-minutes."]}}